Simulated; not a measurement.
{"material": "amorphous Si₇₆La₁₈Al₆ oxynitride with 59% N", "family": "silicate glasses and oxynitrides", "design": {"base": "Si", "second": "La", "second_percent": 18, "third": "Al", "third_percent": 6, "fourth": null, "fourth_percent": 0, "nitrogen": 59}, "nominal_atomic_percent": {"Al": 2.45, "La": 7.34, "N": 34.94, "O": 24.28, "Si": 31.0}, "method": "One cell of this glass, which learned potentials quenched from the melt and DFT then relaxed. One cell's values scatter about the glass's. Springs kept the hot anions from pairing. So fast a quench leaves more disorder than a real glass has, and the composition may really crystallise or unmix. VASP then calculated the cells in r²SCAN+rVV10 at one k-point, without spin. A learned potential proposes how the ions follow a strain or a field, and directions in which it slides are pinned. That can leave one cell's modulus a fifth too high. The moduli are Voigt's averages, an upper bound. Neighbours are counted within 1.32 times the cation's usual distance to its three nearest anions, and their means are over the cations. The mean bond length averages each kind of bond's median. The formation energy is from the elements' crystals and molecules, with no correction. The electrons' responses are plain r²SCAN's. The spectrum is of independent electrons on a finer mesh, with the empty bands raised by HSE06's shift. Tauc's line is fitted where α is 30,000 to 200,000 per cm, and no gap is given where it ends well below the cells' lowest transitions. The index is at 633 nm, from ε∞ in a finite field, with that spectrum's dispersion.", "check_against_measurements": {"summary": "Against measurements on dense films and bulk glasses of oxides and oxynitrides, this method's mean error, and its root-mean-square error in a change, were: density 1% low and 5% (45 cases); Young's modulus 18% low and 21% (29 cases); index 1% high and 3% (34 cases); dielectric constant κ 3% low and 37% (76 cases); Tauc gap 13% low and 23% (31 cases, and 1 with no value). Over amorphous materials of all sorts, they were 1% high and 2% for 50 bond lengths, and 1% high and 13% for 53 coordination numbers. No formation energy or thermal conductivity was compared.", "properties": {"density": {"bar": "met", "least_change_taken_as_resolved": "12%"}, "Young's modulus": {"bar": "missed, with an error in a change of 21% (23% among films), against a bar of 11% and 64% for predicting no change", "least_change_taken_as_resolved": "26%"}, "refractive index": {"bar": "missed, with an error in a change of 4.1% among films, against a bar of 3.5% and 19% for predicting no change", "least_change_taken_as_resolved": "7%"}, "dielectric constant κ": {"bar": "missed, with an error in a change of 37% (45% among films), against a bar of 15% and 90% for predicting no change", "least_change_taken_as_resolved": "45%"}, "Tauc gap": {"bar": "missed, with an error in a change of 23%, against a bar of 9% and 39% for predicting no change", "least_change_taken_as_resolved": "26%"}, "mean bond length": {"bar": "missed, with an error in a change of 2.7% among films, against a bar of 2% and 22% for predicting no change", "least_change_taken_as_resolved": "4%"}, "mean coordination number": {"bar": "missed, with an error in a change of 13% (15% among films), against a bar of 10% and 69% for predicting no change", "least_change_taken_as_resolved": "17%"}}}, "atoms_in_the_cell": {"Al": 3, "La": 7, "N": 36, "O": 25, "Si": 32}, "density_g_per_cm3": 3.644, "youngs_modulus_gpa": 134.188, "mean_coordination": 4.548, "mean_bond_length_angstrom": 1.959, "formation_energy_ev_per_atom": -1.961, "bulk_modulus_gpa": 103.57, "shear_modulus_gpa": 52.251, "failures": [], "structure_from_the_learned_potential": {"cubic_cell_side_angstrom": 10.941, "positions_angstrom": {"Al": [[9.965, 10.89, 9.6], [3.286, 3.327, 9.57], [7.992, 8.588, 10.094]], "La": [[2.441, 5.967, 3.471], [4.077, 6.408, 10.309], [0.613, 8.111, 0.5], [4.66, 2.092, 4.204], [3.208, 0.037, 10.525], [0.821, 0.47, 2.62], [6.041, 2.513, 0.353]], "N": [[8.224, 10.201, 9.354], [0.861, 10.015, 4.835], [7.279, 9.303, 2.215], [6.929, 5.345, 4.46], [0.911, 1.402, 6.513], [2.544, 1.151, 4.63], [6.01, 7.559, 4.702], [9.463, 4.727, 3.824], [3.398, 8.148, 3.699], [0.052, 7.182, 4.705], [6.187, 5.864, 7.478], [10.438, 0.406, 0.36], [4.558, 9.051, 6.34], [6.355, 5.239, 10.264], [5.184, 10.218, 8.757], [10.031, 6.012, 7.126], [3.516, 4.157, 0.217], [0.664, 4.005, 8.242], [9.713, 3.169, 6.439], [5.351, 10.233, 4.27], [8.629, 7.153, 3.112], [6.957, 4.108, 2.007], [8.906, 4.71, 8.921], [2.172, 9.8, 1.409], [6.293, 6.74, 1.842], [2.927, 8.438, 8.99], [3.408, 4.633, 8.196], [10.66, 3.318, 10.869], [7.078, 10.231, 6.662], [2.422, 10.271, 7.342], [10.296, 1.602, 8.761], [8.078, 2.708, 4.27], [4.931, 1.06, 6.382], [8.202, 7.183, 8.975], [4.882, 9.461, 1.665], [6.534, 1.066, 2.479]], "O": [[4.522, 2.117, 9.19], [10.207, 9.187, 2.886], [3.43, 3.85, 2.957], [6.331, 8.227, 10.63], [0.213, 2.695, 4.262], [10.931, 6.768, 9.691], [3.009, 7.279, 1.299], [8.368, 0.097, 4.209], [1.986, 2.132, 9.658], [1.637, 2.383, 1.685], [9.317, 1.744, 2.241], [2.215, 3.695, 5.836], [0.435, 9.701, 9.322], [0.311, 6.345, 2.318], [4.065, 1.744, 1.34], [8.37, 2.666, 10.921], [8.707, 5.371, 0.535], [5.608, 3.347, 7.196], [0.572, 8.22, 7.203], [9.245, 9.008, 5.403], [4.534, 5.37, 5.767], [9.108, 8.374, 0.613], [9.404, 0.409, 6.59], [1.7, 5.985, 6.49], [6.818, 1.36, 8.47]], "Si": [[3.315, 8.765, 2.097], [9.182, 4.104, 10.555], [3.055, 3.1, 1.511], [5.405, 1.83, 7.792], [3.93, 9.422, 7.882], [6.971, 6.792, 3.486], [7.239, 5.782, 8.882], [10.302, 1.618, 7.095], [1.779, 0.026, 5.868], [1.5, 9.106, 8.222], [7.759, 4.218, 3.502], [0.474, 2.688, 9.441], [6.031, 10.392, 2.715], [9.681, 3.303, 4.727], [10.021, 4.362, 7.571], [9.689, 6.474, 8.768], [6.876, 10.619, 8.403], [8.81, 8.602, 2.211], [5.53, 10.479, 6.003], [1.971, 4.558, 7.246], [1.5, 2.335, 5.262], [6.036, 6.133, 5.681], [4.651, 8.643, 4.696], [9.767, 1.881, 0.634], [6.159, 8.374, 1.265], [4.848, 4.747, 7.273], [8.469, 10.395, 5.726], [7.059, 5.424, 0.923], [8.037, 1.364, 3.229], [10.079, 6.27, 3.464], [0.331, 6.873, 6.365], [10.642, 8.909, 4.543]]}}, "structure_relaxed_by_dft": {"cubic_cell_side_angstrom": 10.918, "positions_angstrom": {"Al": [[9.952, 10.871, 9.607], [3.289, 3.313, 9.544], [7.974, 8.568, 10.069]], "La": [[2.431, 5.951, 3.56], [4.064, 6.391, 10.305], [0.615, 8.038, 0.512], [4.672, 2.091, 4.146], [3.084, 0.036, 10.503], [0.79, 0.462, 2.65], [6.023, 2.487, 0.33]], "N": [[8.217, 10.186, 9.341], [0.863, 9.99, 4.823], [7.269, 9.28, 2.19], [6.913, 5.338, 4.448], [0.933, 1.406, 6.511], [2.546, 1.146, 4.622], [6.0, 7.56, 4.685], [9.446, 4.709, 3.834], [3.382, 8.134, 3.695], [0.067, 7.156, 4.691], [6.167, 5.867, 7.455], [10.418, 0.414, 0.383], [4.547, 9.041, 6.326], [6.342, 5.216, 10.243], [5.194, 10.197, 8.728], [9.992, 5.986, 7.082], [3.518, 4.13, 0.221], [0.654, 4.01, 8.224], [9.692, 3.133, 6.429], [5.348, 10.218, 4.25], [8.614, 7.127, 3.086], [6.922, 4.088, 2.014], [8.886, 4.699, 8.907], [2.142, 9.771, 1.406], [6.264, 6.722, 1.837], [2.922, 8.43, 8.996], [3.396, 4.621, 8.174], [10.648, 3.335, 10.862], [7.075, 10.226, 6.644], [2.418, 10.24, 7.333], [10.288, 1.599, 8.756], [8.04, 2.698, 4.276], [4.931, 1.075, 6.344], [8.177, 7.177, 8.938], [4.865, 9.44, 1.66], [6.546, 1.062, 2.453]], "O": [[4.514, 2.108, 9.142], [10.199, 9.149, 2.871], [3.374, 3.849, 2.972], [6.312, 8.197, 10.595], [0.203, 2.657, 4.251], [10.911, 6.75, 9.64], [3.013, 7.261, 1.287], [8.394, 0.096, 4.198], [1.981, 2.136, 9.633], [1.637, 2.332, 1.636], [9.321, 1.771, 2.26], [2.172, 3.73, 5.799], [0.453, 9.691, 9.341], [0.317, 6.314, 2.312], [4.089, 1.758, 1.405], [8.36, 2.66, 10.902], [8.678, 5.357, 0.559], [5.601, 3.364, 7.155], [0.536, 8.221, 7.202], [9.224, 8.961, 5.383], [4.511, 5.388, 5.731], [9.099, 8.355, 0.59], [9.439, 0.358, 6.586], [1.701, 6.009, 6.495], [6.819, 1.379, 8.437]], "Si": [[3.303, 8.745, 2.092], [9.169, 4.107, 10.543], [3.043, 3.091, 1.514], [5.405, 1.844, 7.749], [3.931, 9.406, 7.876], [6.955, 6.787, 3.47], [7.215, 5.775, 8.866], [10.298, 1.595, 7.093], [1.785, 0.026, 5.856], [1.492, 9.084, 8.22], [7.736, 4.201, 3.498], [0.47, 2.705, 9.429], [6.027, 10.374, 2.695], [9.653, 3.281, 4.723], [9.985, 4.34, 7.547], [9.657, 6.459, 8.724], [6.877, 10.608, 8.385], [8.796, 8.577, 2.189], [5.525, 10.469, 5.984], [1.953, 4.566, 7.236], [1.507, 2.332, 5.247], [6.033, 6.14, 5.663], [4.639, 8.638, 4.683], [9.769, 1.899, 0.653], [6.135, 8.351, 1.256], [4.826, 4.755, 7.242], [8.468, 10.359, 5.717], [7.025, 5.4, 0.929], [8.028, 1.364, 3.226], [10.057, 6.247, 3.454], [0.314, 6.872, 6.356], [10.628, 8.879, 4.531]]}}, "run_times": ["melt and quench on the learned potential PET-MAD-S 1.6, 6 runs (98 to 103 atoms): 7,058 to 8,125 s each on 4 vCPUs (AMD EPYC).", "r²SCAN+rVV10 relaxation in VASP, 6 runs (98 to 103 atoms): 341 to 560 s each on 16 vCPUs (AMD EPYC, Intel Xeon).", "r²SCAN response to a field in VASP, 4 runs (98 to 103 atoms): 976 to 1,289 s each on 16 vCPUs (Intel Xeon).", "r²SCAN+rVV10 force constants in VASP, 4 runs (98 to 103 atoms): 573 to 788 s each on 16 vCPUs (AMD EPYC, Intel Xeon).", "r²SCAN+rVV10 elastic constants in VASP, 6 runs (98 to 103 atoms): 808 to 1,417 s each on 16 vCPUs (AMD EPYC, Intel Xeon).", "HSE06 levels in VASP, 4 runs (98 to 103 atoms): 156 to 310 s each on 16 vCPUs (AMD EPYC, Intel Xeon).", "r²SCAN optical spectrum in VASP, 4 runs (98 to 103 atoms): 550 to 720 s each on 16 vCPUs (Intel Xeon)."]}